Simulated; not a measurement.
{"material": "Sn(100) on Ta₃N₅(110) (pseudobrookite structure)", "family": "metal films on covalent crystals", "design": {"metal": "Sn(100)", "substrate": "Ta3N5(110)"}, "interface": "Sn(100) on Ta₃N₅(110) (pseudobrookite structure)", "metal_structure": "β-tin", "model": "A clean film on a clean face, at 0 K. It is strained to a common cell with at least six of its atoms to a layer, and never to a smaller one or a multiple of that, even where the two lattices match, so it usually meets the face at many different sites. The work of adhesion is the work to part them, or twice the metal's surface energy if that is less. The contact angle follows from it by the Young–Dupré equation.", "method": "r²SCAN+rVV10 with PAW at 450 eV, in the DFT code. The learned potential PET-MAD searched for the face's reconstruction and the film's placing, and DFT relaxed the lowest that it found, with the ceramic's lower half held and the film's outer layers rigid. There is no dipole correction. Each material's crystal and surface energy, and an insulator's band edges, were calculated once beforehand, and aren't among this design's timed runs.", "check_against_measurements": {"summary": "This method failed its check. The work of adhesion was compared with published wetting, mostly read at second hand. Nearly all is of liquid drops, whose works were divided by 0.78, the median ratio of the liquids' measured tensions to the calculated surface energies. On 27 pairs, changes were 0.65 J/m² off, where 0.45 was allowed and predicting none gives 0.61, and the values were 0.7 J/m² too high on average, perhaps because the measured faces were oxidised. Changes of metal on one crystal were 0.44 off, against 0.70, and changes of crystal 0.92, against 0.36. The angle was not scored, and the height and the barrier are unchecked. Only six of the listed crystals were compared, and no film of Sb, Bi or a compound.", "properties": {}}, "warnings": ["A barrier below about 1 eV may be no barrier at all, since r²SCAN's Fermi level stops near its own conduction edge, which lies up to 0.8 eV below HSE06's."], "work_of_adhesion_J_per_m2": 0.98, "work_to_part_J_per_m2": 0.98, "work_to_part_before_sides_relax_J_per_m2": 1.26, "work_to_part_by_PET_MAD_J_per_m2": 0.63, "given_back_as_sides_relax_J_per_m2": {"film": 0.08, "ceramic": 0.2}, "contact_angle_degrees": 50, "metal_surface_energy_J_per_m2": 0.59, "ceramic_surface_energy_mean_of_both_faces_J_per_m2": 1.48, "first_layer_above_highest_ceramic_atom_angstrom": 2.2, "first_layer_to_nearest_ceramic_atom": {"Sn–N": {"least_angstrom": 2.2, "mean_angstrom": 2.95, "film_atoms": 12, "film_atoms_near_the_least": 5, "near_means_within_angstrom": 0.35}, "Sn–Ta": {"least_angstrom": 3.07, "mean_angstrom": 3.41, "film_atoms": 12, "film_atoms_near_the_least": 6, "near_means_within_angstrom": 0.35}}, "in_the_top_angstrom_of_a_cell_of_the_bare_face": "5 N and 3 Ta", "area_angstrom2": 112.4, "film_principal_strains": [0.045, -0.0313], "angle_as_laid_between_film_shortest_in_plane_bond_and_face_shortest_repeat_degrees": 46.2, "k_mesh": [3, 3, 1], "electron_barrier_with_HSE06_edges_eV": 0.26, "ceramic_HSE06_gap_on_its_mesh_eV": 2.29, "barrier_range_over_the_middle_atoms_eV": 0.12, "barrier_definition": "The bulk's HSE06 conduction edge, lined up on the electrostatic potential at the slab's middle atoms, less the slab's r²SCAN+rVV10 Fermi level. The range is the span of those atoms' line-ups. That span is between single sites of a thin, relaxed slab, and isn't the mean's error. In 173 test designs the innermost atoms alone moved the mean by at most about 0.25 eV.", "bulk_HSE06_and_r2SCAN_edges_seconds_on_16_CPUs": 50, "crystals": ["Ta₃N₅ is indexed in Cmcm, with a = 3.869 Å, b = 10.242 Å, c = 10.269 Å, as DFT relaxed it. It started from the Crystallography Open Database's entry 1005006, which PET-MAD relaxed first."], "structure_relaxed_by_PET_MAD": {"cell_angstrom": [[0.0, -10.948, 0.0], [10.269, -5.474, 0.0], [0.0, 0.0, 31.655]], "elements": ["N", "N", "N", "N", "N", "N", "Ta", "Ta", "Ta", "Ta", "Ta", "Ta", "N", "N", "N", "N", "N", "N", "N", "N", "Ta", "Ta", "Ta", "Ta", "Ta", "Ta", "N", "N", "N", "N", "N", "N", "N", "N", "N", "N", "N", "N", "Ta", "Ta", "Ta", "Ta", "Ta", "Ta", "N", "N", "N", "N", "N", "N", "N", "N", "Ta", "Ta", "Ta", "Ta", "Ta", "Ta", "N", "N", "N", "N", "N", "N", "N", "N", "N", "N", "N", "N", "Ta", "Ta", "Ta", "Ta", "Ta", "Ta", "N", "N", "N", "N", "N", "N", "N", "N", "Ta", "Ta", "Ta", "Ta", "Ta", "Ta", "N", "N", "N", "N", "N", "N", "Sn", "Sn", "Sn", "Sn", "Sn", "Sn", "Sn", "Sn", "Sn", "Sn", "Sn", "Sn", "Sn", "Sn", "Sn", "Sn", "Sn", "Sn", "Sn", "Sn", "Sn", "Sn", "Sn", "Sn", "Sn", "Sn", "Sn", "Sn", "Sn", "Sn", "Sn", "Sn", "Sn", "Sn", "Sn", "Sn", "Sn", "Sn", "Sn", "Sn", "Sn", "Sn", "Sn", "Sn", "Sn", "Sn", "Sn", "Sn"], "positions_angstrom": [[9.493, -10.912, 5.5], [9.493, -5.438, 5.5], [5.909, -10.912, 5.501], [5.909, -5.437, 5.501], [2.567, -6.123, 5.829], [2.567, -11.597, 5.829], [7.702, -6.27, 6.057], [7.702, -11.744, 6.057], [4.515, -6.806, 6.212], [4.515, -12.28, 6.212], [0.618, -6.806, 6.213], [0.618, -1.332, 6.213], [9.014, -7.831, 6.431], [9.014, -13.305, 6.431], [6.388, -7.834, 6.414], [6.388, -13.308, 6.414], [1.207, -8.743, 6.679], [1.207, -3.269, 6.679], [3.927, -8.741, 6.684], [3.927, -3.267, 6.684], [5.742, -9.497, 7.017], [5.742, -4.023, 7.017], [9.66, -9.499, 7.02], [9.66, -14.973, 7.02], [2.567, -10.09, 7.236], [2.567, -4.616, 7.236], [7.701, -10.597, 7.558], [7.701, -5.123, 7.558], [0.718, -5.792, 7.774], [0.718, -11.266, 7.774], [4.414, -5.794, 7.775], [4.414, -11.268, 7.775], [9.506, -9.363, 9.109], [9.506, -14.838, 9.109], [5.898, -9.363, 9.109], [5.898, -3.889, 9.109], [2.567, -10.056, 9.326], [2.567, -4.581, 9.326], [7.701, -10.419, 9.588], [7.701, -4.945, 9.588], [4.518, -5.569, 9.769], [4.518, -11.044, 9.769], [0.617, -5.569, 9.769], [0.617, -11.044, 9.769], [9.046, -6.397, 10.082], [9.046, -11.871, 10.082], [6.357, -6.397, 10.082], [6.357, -11.871, 10.082], [1.221, -7.304, 10.405], [1.22, -1.829, 10.406], [3.913, -7.305, 10.402], [3.913, -12.78, 10.404], [5.75, -8.136, 10.661], [5.748, -13.61, 10.663], [9.654, -8.137, 10.664], [9.656, -13.612, 10.664], [2.567, -8.766, 10.878], [2.566, -3.293, 10.879], [7.7, -9.118, 11.151], [7.702, -14.592, 11.156], [0.775, -9.802, 11.395], [0.772, -4.323, 11.392], [4.362, -9.796, 11.392], [4.359, -4.327, 11.394], [9.498, -7.898, 12.734], [9.51, -13.376, 12.736], [5.902, -7.897, 12.729], [5.896, -13.376, 12.735], [2.566, -8.584, 12.978], [2.566, -3.114, 12.981], [7.7, -9.06, 13.201], [7.703, -14.528, 13.199], [4.514, -9.666, 13.431], [4.513, -4.196, 13.435], [0.622, -9.672, 13.435], [0.619, -4.191, 13.432], [9.063, -10.44, 13.753], [9.06, -4.956, 13.767], [6.34, -10.431, 13.773], [6.348, -4.96, 13.757], [1.227, -5.872, 14.068], [1.216, -11.34, 14.11], [3.92, -5.864, 14.106], [3.906, -11.354, 14.051], [5.789, -6.828, 14.292], [5.764, -12.301, 14.294], [9.625, -6.828, 14.298], [9.637, -12.299, 14.294], [2.571, -7.364, 14.464], [2.568, -1.892, 14.466], [7.696, -7.65, 14.772], [7.702, -13.087, 14.759], [0.772, -8.297, 15.024], [0.75, -2.818, 15.01], [4.37, -8.292, 15.01], [4.369, -2.82, 15.026], [14.738, -24.812, 17.21], [9.515, -22.093, 17.299], [16.404, -22.076, 17.302], [11.164, -19.359, 17.212], [12.948, -27.642, 17.328], [18.02, -30.134, 16.98], [17.946, -24.99, 16.992], [12.609, -22.291, 17.342], [19.475, -22.197, 17.288], [14.475, -19.718, 17.183], [16.053, -27.68, 17.298], [11.027, -25.191, 17.178], [16.422, -27.413, 20.168], [11.255, -24.677, 20.332], [18.104, -24.699, 20.289], [13.011, -21.945, 20.209], [14.695, -19.199, 20.335], [9.564, -16.477, 20.182], [14.305, -25.16, 20.376], [19.447, -27.912, 20.175], [16.039, -22.44, 20.193], [10.889, -19.689, 20.386], [12.591, -27.922, 20.213], [17.751, -30.618, 20.334], [14.727, -24.576, 23.221], [9.593, -21.839, 23.221], [16.439, -21.839, 23.221], [11.304, -19.102, 23.221], [13.016, -27.313, 23.221], [18.15, -30.05, 23.221], [17.723, -25.26, 23.221], [12.588, -22.523, 23.221], [19.434, -22.523, 23.221], [14.3, -19.786, 23.221], [16.011, -27.998, 23.221], [10.876, -25.26, 23.221], [16.439, -27.313, 26.155], [11.304, -24.576, 26.155], [18.15, -24.576, 26.155], [13.016, -21.839, 26.155], [14.727, -19.102, 26.155], [9.593, -16.365, 26.155], [14.3, -25.26, 26.155], [19.434, -27.998, 26.155], [16.011, -22.523, 26.155], [10.877, -19.786, 26.155], [12.588, -27.998, 26.155], [17.723, -30.735, 26.155]]}, "structure_relaxed_by_DFT": {"cell_angstrom": [[0.0, -10.948, 0.0], [10.269, -5.474, 0.0], [0.0, 0.0, 31.655]], "elements": ["N", "N", "N", "N", "N", "N", "Ta", "Ta", "Ta", "Ta", "Ta", "Ta", "N", "N", "N", "N", "N", "N", "N", "N", "Ta", "Ta", "Ta", "Ta", "Ta", "Ta", "N", "N", "N", "N", "N", "N", "N", "N", "N", "N", "N", "N", "Ta", "Ta", "Ta", "Ta", "Ta", "Ta", "N", "N", "N", "N", "N", "N", "N", "N", "Ta", "Ta", "Ta", "Ta", "Ta", "Ta", "N", "N", "N", "N", "N", "N", "N", "N", "N", "N", "N", "N", "Ta", "Ta", "Ta", "Ta", "Ta", "Ta", "N", "N", "N", "N", "N", "N", "N", "N", "Ta", "Ta", "Ta", "Ta", "Ta", "Ta", "N", "N", "N", "N", "N", "N", "Sn", "Sn", "Sn", "Sn", "Sn", "Sn", "Sn", "Sn", "Sn", "Sn", "Sn", "Sn", "Sn", "Sn", "Sn", "Sn", "Sn", "Sn", "Sn", "Sn", "Sn", "Sn", "Sn", "Sn", "Sn", "Sn", "Sn", "Sn", "Sn", "Sn", "Sn", "Sn", "Sn", "Sn", "Sn", "Sn", "Sn", "Sn", "Sn", "Sn", "Sn", "Sn", "Sn", "Sn", "Sn", "Sn", "Sn", "Sn"], "positions_angstrom": [[9.493, -10.912, 5.5], [9.493, -5.438, 5.5], [5.909, -10.912, 5.501], [5.909, -5.437, 5.501], [2.567, -6.123, 5.829], [2.567, -11.597, 5.829], [7.702, -6.27, 6.057], [7.702, -11.744, 6.057], [4.515, -6.806, 6.212], [4.515, -12.28, 6.212], [0.618, -6.806, 6.213], [0.618, -1.332, 6.213], [9.014, -7.831, 6.431], [9.014, -13.305, 6.431], [6.388, -7.834, 6.414], [6.388, -13.308, 6.414], [1.207, -8.743, 6.679], [1.207, -3.269, 6.679], [3.927, -8.741, 6.684], [3.927, -3.267, 6.684], [5.742, -9.497, 7.017], [5.742, -4.023, 7.017], [9.66, -9.499, 7.02], [9.66, -14.973, 7.02], [2.567, -10.09, 7.236], [2.567, -4.616, 7.236], [7.701, -10.597, 7.558], [7.701, -5.123, 7.558], [0.718, -5.792, 7.774], [0.718, -11.266, 7.774], [4.414, -5.794, 7.775], [4.414, -11.268, 7.775], [9.506, -9.363, 9.109], [9.506, -14.838, 9.109], [5.898, -9.363, 9.109], [5.898, -3.889, 9.109], [2.567, -10.056, 9.326], [2.567, -4.581, 9.326], [7.701, -10.419, 9.588], [7.701, -4.945, 9.588], [4.518, -5.569, 9.769], [4.518, -11.044, 9.769], [0.617, -5.569, 9.769], [0.617, -11.044, 9.769], [9.046, -6.397, 10.082], [9.046, -11.871, 10.082], [6.357, -6.397, 10.082], [6.357, -11.871, 10.082], [1.225, -7.304, 10.377], [1.228, -1.829, 10.377], [3.908, -7.303, 10.375], [3.909, -12.778, 10.38], [5.744, -8.133, 10.69], [5.744, -13.606, 10.693], [9.66, -8.133, 10.688], [9.658, -13.606, 10.694], [2.566, -8.741, 10.898], [2.568, -3.268, 10.903], [7.702, -9.085, 11.115], [7.702, -14.561, 11.12], [0.766, -9.795, 11.365], [0.77, -4.324, 11.362], [4.364, -9.798, 11.362], [4.368, -4.322, 11.366], [9.543, -7.958, 12.72], [9.527, -13.41, 12.731], [5.857, -7.959, 12.722], [5.877, -13.408, 12.73], [2.568, -8.586, 12.94], [2.568, -3.125, 12.949], [7.698, -9.007, 13.191], [7.707, -14.5, 13.192], [4.539, -9.65, 13.408], [4.523, -4.176, 13.416], [0.605, -9.651, 13.414], [0.602, -4.171, 13.411], [9.047, -10.446, 13.766], [9.052, -4.969, 13.749], [6.355, -10.442, 13.78], [6.352, -4.975, 13.73], [1.221, -5.891, 14.015], [1.233, -11.347, 14.037], [3.904, -5.87, 14.053], [3.913, -11.371, 13.995], [5.794, -6.782, 14.282], [5.774, -12.264, 14.292], [9.61, -6.795, 14.281], [9.635, -12.247, 14.292], [2.569, -7.376, 14.448], [2.567, -1.887, 14.451], [7.701, -7.585, 14.619], [7.699, -13.133, 14.714], [0.798, -8.349, 15.018], [0.772, -2.855, 14.99], [4.344, -8.341, 14.998], [4.349, -2.864, 15.016], [14.808, -24.963, 17.18], [9.573, -22.254, 17.24], [16.45, -22.261, 17.186], [11.154, -19.477, 17.197], [12.938, -27.738, 17.265], [18.02, -30.265, 17.04], [17.981, -25.33, 17.353], [12.656, -22.366, 17.298], [19.443, -22.456, 17.225], [14.578, -19.896, 17.171], [16.013, -27.867, 17.278], [10.941, -25.415, 17.151], [16.402, -27.414, 20.133], [11.291, -24.787, 20.242], [18.152, -24.786, 20.273], [13.011, -21.938, 20.155], [14.721, -19.282, 20.273], [9.537, -16.468, 20.101], [14.27, -25.264, 20.321], [19.433, -28.125, 20.116], [16.039, -22.618, 20.095], [10.858, -19.831, 20.358], [12.563, -28.108, 20.136], [17.712, -30.726, 20.265], [14.738, -24.654, 23.182], [9.603, -21.917, 23.182], [16.449, -21.917, 23.182], [11.315, -19.18, 23.182], [13.026, -27.391, 23.182], [18.161, -30.128, 23.182], [17.733, -25.338, 23.182], [12.598, -22.601, 23.182], [19.444, -22.601, 23.182], [14.31, -19.864, 23.182], [16.021, -28.075, 23.182], [10.887, -25.338, 23.182], [16.449, -27.391, 26.115], [11.315, -24.654, 26.115], [18.161, -24.654, 26.115], [13.026, -21.917, 26.115], [14.738, -19.18, 26.115], [9.603, -16.443, 26.115], [14.31, -25.338, 26.115], [19.444, -28.076, 26.115], [16.022, -22.601, 26.115], [10.887, -19.864, 26.115], [12.598, -28.076, 26.115], [17.733, -30.813, 26.115]]}, "run_times": ["search of a film's placings with PET-MAD (144 atoms): 149 s on 16 vCPUs (AMD EPYC).", "r²SCAN+rVV10 relaxation of a slab, 5 runs (48 to 144 atoms): 82 to 1,113 s each on 16 vCPUs (AMD EPYC, Intel Xeon).", "r²SCAN+rVV10 levels of a slab (144 atoms): 221 s on 16 vCPUs (Intel Xeon)."]}